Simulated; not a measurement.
{"formula": "La2PtGe3", "space_group": "Fmmm", "property": "electric field gradients and quadrupole couplings", "method": {"name": "r²SCAN", "program": "dft", "known_error": "These runs use's own PAW data, which differ from the ground state's."}, "notes": ["The gradients are for atoms at rest. Vzz is the tensor's principal value of largest size. A coupling is the size of eQVzz/h, for the isotope's tabulated quadrupole moment Q (Stone, IAEA, INDC(NDS)-0833, 2021). A site's number counts its element's sites in the structure's order.", "Spin–orbit coupling is left out, which can move the gradients at and beside Pt. In our tests it moved some heavy elements' by next to nothing, and Bi's in Bi₂Se₃ by over half.", "At La1, La2, Ge1 and Ge2, a coarser mesh of k-points may change the gradient by up to a quarter, or by 0.04 × 10²¹ V/m² where it is small.", "We haven't compared a gradient at Pt with measurement, so the known error doesn't cover it."], "structure": {"cell": {"a": 8.565, "b": 8.814, "c": 14.794}, "sites": [["La", "8f", 0.25, 0.25, 0.25], ["La", "8h", 0, 0.2489, 0], ["Pt", "8i", 0, 0, 0.3339], ["Ge", "8i", 0, 0, 0.1683], ["Ge", "16n", 0.2484, 0, 0.4159]], "relaxed_in": "r²SCAN", "starting_structure": "a calculated one from the Alexandria database"}, "values": {"sites": {"La1": {"Vzz_1e21_V_per_m2": 3.85, "asymmetry": 0.18, "isotope": "139La", "quadrupole_coupling_size_MHz": 19.2, "highest_NQR_line_MHz": 4.09}, "La2": {"Vzz_1e21_V_per_m2": -3.25, "asymmetry": 0.28, "isotope": "139La", "quadrupole_coupling_size_MHz": 16.2, "highest_NQR_line_MHz": 3.44}, "Pt": {"Vzz_1e21_V_per_m2": 17.9, "asymmetry": 0.01, "Vzz_axis": "along b"}, "Ge1": {"Vzz_1e21_V_per_m2": 8.59, "asymmetry": 0.7, "isotope": "73Ge", "quadrupole_coupling_size_MHz": 40.7, "highest_NQR_line_MHz": 6.52}, "Ge2": {"Vzz_1e21_V_per_m2": 8.3, "asymmetry": 0.58, "isotope": "73Ge", "quadrupole_coupling_size_MHz": 39.3, "highest_NQR_line_MHz": 6.37}}}, "ground_state": {"method": "r²SCAN", "program": "dft", "energy_above_hull_meV_per_atom": 0, "magnetic_order": "none"}, "notes_on_the_results": {"notes": ["By Löwdin's projections in the DFT code, Pt's d orbitals hold 9.00 electrons, and dxy + dx²−y² − (dxz + dyz)/2 − dz² is −0.12, with z along the axis of Vzz. These counts move charge from anions to cations, so they compare only between sites with like neighbours, and to about 0.03 electron. A positive imbalance makes Vzz more positive, but uneven p orbitals, which aren't counted, often outweigh it.", "The gradient at Pt is what is left of large parts that cancel."]}, "run_times": {"this_property": ["r²SCAN single point with electric field gradients (12 atoms, 720 k-points): 3.5 min on 4 vCPUs (Intel Xeon).", "r²SCAN single point with electric field gradients on a coarser k-mesh as a check (12 atoms, 360 k-points): 41 s on 4 vCPUs (Intel Xeon).", "r²SCAN single point (12 atoms, 360 k-points): 20 s on 16 vCPUs (AMD EPYC).", "Together these used 22 vCPU-minutes."]}}